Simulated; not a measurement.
{"formula": "NaBS2", "space_group": "R-3c", "property": "point defect", "of": {"defect": "interstitial H"}, "method": {"name": "r²SCAN supercell at one k-point, searched from several starting structures in PBEsol, corrected for its size, and set against HSE06's band edges", "program": "VASP 6.6.1, with our DFT code for the band edges and the permittivity, and pydefect 0.10.1 for the correction", "known_error": "Hydrogen's levels were 0.07 eV from measured ones on average in eight semiconductors, though in wide gaps it came out deep where a shallow state is also seen; formation energies were 0.5 eV off for Schottky and Frenkel pairs, nearly all in halides, and a like calculation of neutral oxygen vacancies was 0.8 eV off."}, "notes": ["Charges from +1 to −1 were calculated, in a supercell of 48 atoms whose images lie 10.0 Å apart. There, at one mean-value k-point, away from Γ, VASP relaxed twelve defect structures with PBEsol, and then, with r²SCAN, the best at each charge that the defect held. A relaxation stops, often at its first step in the second functional, once it is predicted to gain under 4 meV more in the first or 8 meV in the second, and that gain is counted. One that runs out of steps may have up to 50 meV left. The size correction (after Kumagai and Oba) uses a static permittivity of 7.4 to 9.5 by axis.", "Only its likeliest places were calculated, so a lower one may have been missed. Only the nearest neighbours are listed, so longer bonds may be left out. HSE06 often makes so wide a gap too narrow, by a few tenths of an eV or, in the widest, by over 2 eV, so levels may lie further from one edge or both than is given, and one just inside the true gap may be missed. The edges' error also passes into the formation energies of charged states, and of those with a shallow or localised carrier.", "The remaining notes are on the crystal's structure and ground state.", "The gap in r²SCAN is typically 20 to 30% too narrow, by our tests."], "structure": {"cell": {"a": 15.09, "c": 7.475}, "sites": [["Na", "18e", 0.4624, 0, 0.25], ["B", "18e", 0.1182, 0, 0.25], ["S", "18e", 0.2354, 0, 0.25], ["S", "18e", 0.8764, 0, 0.25]], "relaxed_in": "r²SCAN", "starting_structure": "a measured one from the Crystallography Open Database"}, "values": {"host_band_gap_eV": 3.5, "stable_charges": [1, -1], "transition_levels": [{"charges": "+1/-1", "above_valence_band_eV": 1.5, "below_conduction_band_eV": 1.99}], "formation_energy_with_fermi_level_at_valence_band_top_eV": {"+1": -0.01, "-1": 3.0}, "formation_energy_with_fermi_level_in_mid_gap_eV": 1.25, "growth_for_these_energies": {"favours_the_defect": "most", "chemical_potentials_from_elements_at_0_K_eV": {"H": -0.71}, "in_equilibrium_with": ["H₂ gas at 1000 K and 1 bar"]}}, "ground_state": {"method": "r²SCAN", "program": "our DFT code", "energy_above_hull_meV_per_atom": 3, "magnetic_order": "none"}, "notes_on_the_results": {"notes": ["Aligned by the mean electrostatic potential, HSE06's valence-band top lies 0.42 eV below r²SCAN's, and its conduction-band bottom 0.21 eV above r²SCAN's, whose gap is 2.87 eV with the supercell's settings. Unless it is said below, a deep level stays put while those edges move, so its depth changes by that edge's shift.", "The level (+1/−1) takes more than one electron at once (negative U), and there the charge 0 lies 0.24 eV higher with its hole self-trapped (and its self-interaction taken out).", "At a charge of +1, it has 1 S at 1.37 Å. At a charge of −1, it has 1 B at 1.20 Å.", "The following capture's numbers are only for information, and aren't settled, since one of its two states is never stable. At a charge of 0 the defect can capture an electron from the conduction-band bottom, which frees 2.23 eV. The atoms then move, by 4.1 amu^½ Å in mass-weighted distance, and give 0.85 eV to phonons, so the emission peaks at 1.39 eV. Of that relaxation, 0.24 eV is the correction for the cell's size, mostly for the ions' polarisation beyond it. The motion and its forces are only those within the cell. By the forces that set off that motion, the phonons' mean energy is 85 meV, and so the Huang–Rhys factor is 10.0. That makes the band 0.63 eV wide at half its height in the cold, and 0.65 eV at 300 K. The two states' parabolas cross 0.57 eV up, which is the classical barrier to capture without light. Any error in HSE06's gap passes into these energies. This capture is at the level (0/−1), 1.26 eV above the valence-band top and 2.23 eV below the conduction-band bottom. That isn't among the levels above, since the state at a charge of 0 misses being stable by 0.24 eV where it comes nearest. In that state the hole traps itself. 55% of its orbital is on one S, with 14% on one H and 8% on one B nearby. The S's bond to B, of 1.90 Å, shortens by 0.05 Å, and its 5 bonds to Na, of 2.82 to 3.07 Å, lengthen by between 0.16 and 0.34 Å.", "With the Fermi level at the valence-band top, the formation energy is 1.74 eV at a charge of 0. By these runs that charge is never stable.", "H₂ is taken as no richer than at 1000 K and 1 bar, and all else is at 0 K. Steam and hydrogen's other gaseous compounds are counted only as solids at 0 K, so in a crystal that hydrogen reduces easily the true formation energy is higher. With the Fermi level less than 0.01 eV above the valence-band top, or less than 0.50 eV below the conduction-band bottom, its energy is below zero, so it would form until it had pushed the Fermi level back."]}, "run_times": {"this_property": ["Our DFT code, r²SCAN single point (24 atoms, 3×3×3 k-mesh): 10 s on 4 vCPUs (Intel Xeon).", "Our DFT code, HSE06 single point with band energies (24 atoms, 3×3×3 k-mesh, bands at 2 k-points): 94 s on 16 vCPUs (Intel Xeon).", "Our DFT code, r²SCAN single point with band energies (24 atoms, 54 k-points, bands at 4 k-points): 15 s on 4 vCPUs (Intel Xeon).", "Our DFT code, r²SCAN DFPT Γ-point phonons, permittivity and Born charges with their ground state (24 atoms, 32 k-points, further k-points of its own for the field's response): 1.8 min on 16 vCPUs (Intel Xeon).", "pydefect, finite-size charge corrections, 19 runs: 2 to 6 s each on 4 vCPUs (AMD EPYC), summing to 64 s.", "Its runs, timed or not, include those on the perfect crystal, and any on an element, but not those behind its hull of competing phases."]}}